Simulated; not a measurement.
{"formula": "CuTaNbTe4", "space_group": "Pm", "property": "orbital make-up of the electronic states", "method": {"name": "r²SCAN, with Löwdin's projections of the states", "program": "our DFT code", "known_error": "In our tests on 61 crystals, our DFT code and VASP agreed within 0.05 eV on a centre and 1 point on a share nine times in ten, but another choice of orbitals often changes a share by 10 to 60% of itself, and typically moves a centre by 0.1 eV, or by 0.3 for an early metal's d and 0.7 for a metal's p."}, "notes": ["Our DFT code projects the states on free atoms' orbitals, made orthogonal by Löwdin's method, and our own script averages over energy, so counts and shares are approximate.", "A shell's centre is the mean energy of the middle 80% of its filled states, over all its element's atoms, and its marks are the means around their 10% and 90% points. Its count includes its share of the bonds, so a formally empty shell has one too.", "Energies are from the Fermi level, and states are counted down to −12 eV, or −17 for Ta 5d, Nb 4d, Te 5s and Te 5p. A shell may have gaps between its marks, so its centre is a mean and needn't be a level. Weight in a distant band can pull a mark far out, and the centre too.", "Densities of states are of both spins, and are converged to about 5%, except beside narrow peaks and in dips. Those at the Fermi level are averaged over about 0.1 eV, so beside a steep edge they take in its tail.", "The rest of the states lies in shells that aren't named, such as most elements' outer s, or in no orbital, as between the atoms. Most metals' empty p shells aren't projected on, so their neighbours' counts and shares take in part of that weight.", "These states are calculated without spin–orbit coupling, which would split Ta 5d and Te 5p."], "values": {"filled_shells": {"Cu 3d": {"electrons_per_atom": 9.8, "centre_eV": -2.73, "lower_mark_eV": -3.9, "upper_mark_eV": -1.6}, "Ta 5d": {"electrons_per_atom": 4.1, "centre_eV": -2.37, "lower_mark_eV": null, "upper_mark_eV": -0.5}, "Nb 4d": {"electrons_per_atom": 4.4, "centre_eV": -2.18, "lower_mark_eV": -6.5, "upper_mark_eV": -0.4}, "Te 5s": {"electrons_per_atom": 1.8, "centre_eV": -11.57, "lower_mark_eV": -12.5, "upper_mark_eV": -7.8}, "Te 5p": {"electrons_per_atom": 4.3, "centre_eV": -3.23, "lower_mark_eV": -5.4, "upper_mark_eV": -1.1}}, "states_at_the_fermi_level_per_eV_per_atom": 0.43, "mean_states_per_eV_per_atom_in_ranges_from_the_fermi_level": {"−1.5 to 0 eV": 0.66, "−0.3 to 0 eV": 0.42, "0 to 0.3 eV": 0.36, "0 to 1.5 eV": 0.29}, "shares_at_the_fermi_level_percent": {"Nb 4d": 34, "Te 5p": 32, "Ta 5d": 25, "Cu 3d": 5, "Te 5s": 1, "the rest": 3}, "states_at_the_fermi_level_per_eV_per_atom_of_its_element": {"Cu 3d": 0.15, "Ta 5d": 0.74, "Nb 4d": 1.01, "Te 5s": 0.011, "Te 5p": 0.24}}, "structure": {"cell": {"a": 6.738, "b": 3.692, "c": 7.333, "beta": 107.55}, "sites": [["Cu", "1a", 0, 0, 0], ["Ta", "1a", 0.2172, 0, 0.4216], ["Nb", "1b", 0.5811, 0.5, 0.4104], ["Te", "1a", 0.4006, 0, 0.128], ["Te", "1a", 0.8968, 0, 0.6323], ["Te", "1b", 0.4044, 0.5, 0.7012], ["Te", "1b", 0.9027, 0.5, 0.2085]], "relaxed_in": "r²SCAN", "starting_structure": "a calculated one, made by putting other elements into a structure from the Materials Project or the Crystallography Open Database and relaxing it with the learned potential PET-OMat"}, "ground_state": {"method": "r²SCAN", "program": "our DFT code", "energy_above_hull_meV_per_atom": 42, "magnetic_order": "none"}, "notes_on_the_results": {"notes": ["Part of Ta 5d lies far down, among the s bands, which pull its lower mark down to −6.9 eV, so that isn't given as a value.", "Within 1.5 eV of the Fermi level the density of states, per eV and atom and averaged over about 0.1 eV, is highest (0.92) at the lower end of that range. Within 1.5 eV of the Fermi level it is lowest (0.17) at +0.85 eV."]}, "run_times": {"this_property": ["Our DFT code, r²SCAN single point with density of states (7 atoms, 300 k-points, 1,800-point k-mesh for the density of states): 62 s on 16 vCPUs (AMD EPYC)."]}}